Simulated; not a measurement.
{"formula": "La3Zn3Ga8", "space_group": "C2/m", "property": "optical response and colour of a metal", "method": {"name": "r²SCAN", "program": "dft", "known_error": "In our tests on 21 metals, its reflectance near 633 nm missed the measured one by 4 percentage points in the median, but by 19 to 28 in copper, TiN and AuAl₂, and in an earlier test by 38 in VN."}, "notes": ["The spectrum is that of independent particles, without local fields or spin–orbit coupling. The free electrons' damping isn't calculated, but taken as 0.1 eV. The transitions between bands are smeared by 0.1 eV, and their lifetimes, which would smooth peaks and dips, are left out.", "A reflectance is a flat surface's at normal incidence, and the colour is that of its mirror reflection in daylight. They and ε are means over polarisations. The film is free-standing and has that mean ε, and the sunlight is AM1.5G. The sphere is far smaller than the wavelength, and a value for a range is a mean over photon energy.", "r²SCAN misplaces the f levels of La, so the transitions from or to them are unreliable.", "The lowest plasmon is taken as the first energy at which ε₁ rises through zero with an ε₂ under 2, or under 5 if that zero is sharp. The strongest peak of energy loss can lie far higher. Over 8 eV ε₁ often grazes zero, so the plasmon can be many eV wide, and another zero could have counted. Its energy hasn't been tested against measurement."], "structure": {"cell": {"a": 16.342, "b": 4.393, "c": 9.818, "beta": 126.81}, "sites": [["La", "2a", 0, 0, 0], ["La", "4i", 0.3165, 0, 0.3183], ["Zn", "2c", 0, 0, 0.5], ["Zn", "4i", 0.3372, 0, 0.7028], ["Ga", "4i", 0.1464, 0, 0.4176], ["Ga", "4i", 0.1494, 0, 0.8761], ["Ga", "4i", 0.3425, 0, 0.9671], ["Ga", "4i", 0.5014, 0, 0.2879]], "relaxed_in": "r²SCAN", "starting_structure": "a calculated one from the Alexandria database"}, "values": {"unscreened_plasma_energy_of_free_electrons_eV": 4.07, "least_unscreened_plasma_energy_over_polarisations_eV": 3.24, "polarisation_of_plasmon_and_onset": "in the direction in which the crystal conducts best", "lowest_plasmon_eV": 13.42, "interband_onset_eV": null, "reflectance_percent": {"450 nm": 61, "550 nm": 63, "633 nm": 63, "650 nm": 63}, "permittivity_at_633_nm": {"ε1": -4.7, "ε2": 31}, "interband_ε2": {"0.5 eV": 74, "0.75 eV": 58, "1 eV": 45, "1.25 eV": 38, "1.5 eV": 33, "2 eV": 30, "3 eV": 17, "5 eV": 6.9}, "plasmonic_quality_−ε1/ε2_at_633_nm": 0.15, "colour_CIELAB": {"L*": 83, "a*": 0, "b*": 2, "C*": 2}, "sunlight_absorbed_by_an_opaque_piece_percent": 35, "daylight_through_a_10_nm_film_percent": 16, "width_of_hyperbolic_range_eV": 0.0, "absorption_of_a_small_sphere_in_water_um2_per_um3": {"400 to 700 nm": 12, "700 to 1350 nm": 4.0}, "mean_interband_ε2_from_800_to_2500_nm": 47}, "ground_state": {"method": "r²SCAN", "program": "dft", "energy_above_hull_meV_per_atom": 84, "magnetic_order": "none"}, "notes_on_the_results": {"notes": ["The free electrons' plasma energy is 4.07 eV (4.6 along b, 4.2 nearly perpendicular to the bc plane and 3.2 at 5° from c). The plasmon is given for light polarised in the direction in which the crystal conducts best. That polarisation's ε₁ first rises through zero at 1.67 eV, but with an ε₂ of 29 that is too damped to count as a plasmon. The lowest zero that is sharp, or has little loss, is the plasmon at 13.42 eV.", "For light polarised in the direction in which the crystal conducts best, the ε₂ of the transitions between bands is already over 1 at 0.3 eV, the lowest energy that is looked at, so no onset is given. A clear window, in which it stays under 1 just above the plasmon, is looked for only where the plasmon lies under 5 eV.", "At 633 nm, depending on the polarisation, the reflectance runs from 61 to 66%, a contrast of 4 points by the unrounded values.", "The absorption of a small sphere of it in water has no strong, clear peak between 0.5 and 5 eV, but rises to 72 μm² per μm³ by 5 eV. The sphere's plasmon needs ε₁ near −3.5 and a small ε₂.", "From 0.48 eV to 0.74 eV, ε₁ is negative for one polarisation and positive for another, and that is the widest of several such stretches. But to count as hyperbolic it has to be larger in size than ε₂ in both, and no such range is 0.05 eV wide. Within that stretch it comes nearest at 0.56 eV, where ε is −70 + 73i along b and 5.2 + 80i at 9° from c."]}, "run_times": {"this_property": ["r²SCAN single point with independent-particle optics (14 atoms, 240 k-points, 205 bands, k·p interpolation between the k-points): 96 s on 16 vCPUs (AMD EPYC)."]}}